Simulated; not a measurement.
{"formula": "Sr3Cu2Sc2O5S2", "space_group": "I4/mmm", "property": "spin–orbit splittings at the band edges", "method": {"name": "r²SCAN with spin–orbit coupling", "program": "dft", "known_error": "In our tests on 11 semiconductors with no atom heavier than tellurium, r²SCAN's split-off energies were typically 5% under the measured ones (in Carrier and Wei, arXiv:cond-mat/0403409), while its gaps are usually too narrow, and its spin splittings have had only one test against measurement (Sakano et al., arXiv:1205.3005)."}, "notes": ["The bands, and so the gap, were made self-consistent with spin–orbit coupling, with no atom moved.", "The crystal has an inversion, which with time reversal keeps every level twofold, so no band's spins are split.", "The remaining notes are on the crystal's structure and ground state.", "r²SCAN puts Cu's and Ag's filled d levels too high, so such a compound's gap is typically 0.8 to 1.5 eV too narrow, and can close."], "structure": {"cell": {"a": 4.068, "c": 25.937}, "sites": [["Sr", "2a", 0, 0, 0], ["Sr", "4e", 0, 0, 0.1445], ["Cu", "4d", 0, 0.5, 0.25], ["Sc", "4e", 0, 0, 0.4237], ["O", "2b", 0, 0, 0.5], ["O", "8g", 0, 0.5, 0.0864], ["S", "4e", 0, 0, 0.3009]], "relaxed_in": "r²SCAN", "starting_structure": "a measured one from the Crystallography Open Database"}, "values": {"r²SCAN_gap_without_the_coupling_eV": 2.26, "r²SCAN_gap_with_the_coupling_eV": 2.24, "valence_top_at": "Γ", "conduction_bottom_at": "Γ", "valence_spin_splitting_meV": 0, "valence_spin_splitting_coefficient_α_eV_Å": 0, "conduction_spin_splitting_meV": 0, "conduction_spin_splitting_coefficient_α_eV_Å": 0}, "measured": ["Measured: band gap 3.1 eV.", "Measured: optical gap 3.1 eV (at an unstated temperature)."], "ground_state": {"method": "r²SCAN", "program": "dft", "energy_above_hull_meV_per_atom": 46, "magnetic_order": "none"}, "notes_on_the_results": {"notes": ["Without the coupling, neither edge is a threefold level that lies clear of the other bands, so no split-off energy is given."]}, "run_times": {"this_property": ["r²SCAN+SOC single point with band energies (14 atoms, 49 k-points, with a search for the band edges): 91 s on 16 vCPUs (Intel Xeon)."]}}